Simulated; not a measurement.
{"formula": "HgZnSe2", "space_group": "Pna2_1", "property": "point defect", "of": {"defect": "F on Se's site", "site": ["Se", "4a", 0.0678, 0.6113, 0.6452]}, "method": {"name": "HSE06 supercell at one k-point, with the atoms held where r²SCAN+rVV10 left them after a search in PBEsol, and corrected for its size", "program": "VASP 6.6.1, with our DFT code for the band gap and the permittivities, and pydefect 0.10.1 for the correction", "known_error": "Twenty donors' levels were 0.13 eV from measured ones on average, but the eight deeper than 0.1 eV were 0.3 off and the worst 1.2."}, "notes": ["Charges from +1 to −1 were calculated, in a supercell of 48 atoms whose images lie 9.9 Å apart. There, at one mean-value k-point, away from Γ, VASP relaxed 13 defect structures with PBEsol, and then, with r²SCAN+rVV10, the best at each charge that the defect held. A relaxation stops, often at its first step in the second functional, once it is predicted to gain under 4 meV more in the first or 8 meV in the second, and that gain is counted. One that runs out of steps may have up to 50 meV left. The size correction (after Kumagai and Oba) uses a static permittivity of 13.9 to 15.2 by axis. Of two sites it is on the one that is lowest at a charge of +1, by 0.03 eV in PBEsol. Its other charges were started only there, and on another site its levels may differ.", "Only the nearest neighbours are listed, so longer bonds may be left out.", "A shallow level's depth isn't the hybrid's own, since the model takes its mass and permittivity from the study in r²SCAN.", "The remaining notes are on the crystal's structure and ground state.", "Without spin–orbit coupling, a narrow gap in r²SCAN+rVV10 of a compound of Sb, Te, Hg or Tl can be too wide as well as too narrow."], "caution": "Some of these results are doubtful; see the notes after them.", "values": {"host_band_gap_eV": 1.07, "stable_charges": [1, 0], "transition_levels": [{"charges": "+1/0", "above_valence_band_eV": 1.07, "below_conduction_band_eV": 0.0, "kind": "shallow donor"}]}, "structure": {"cell": {"a": 7.162, "b": 8.323, "c": 6.83}, "sites": [["Hg", "4a", 0.0875, 0.1241, 0], ["Zn", "4a", 0.0788, 0.6255, 0.0027], ["Se", "4a", 0.0678, 0.6113, 0.6452], ["Se", "4a", 0.0963, 0.1387, 0.6113]], "relaxed_in": "r²SCAN+rVV10", "starting_structure": "a calculated one from the Alexandria database"}, "ground_state": {"method": "r²SCAN+rVV10", "program": "our DFT code", "energy_above_hull_meV_per_atom": 20, "magnetic_order": "none"}, "notes_on_the_results": {"notes": ["VASP then ran HSE06 on three of the defect's structures and on the perfect cell, with the atoms held. Those are the states that were stable in r²SCAN or might become so, and the hybrid hasn't tested any other charge. The valence-band top is the perfect cell's highest level, moved by r²SCAN's step from its k-point to the true top, and the gap of 1.1 eV is HSE06's by our DFT code. These values leave out spin–orbit coupling, which narrows the ground state's gap by 0.10 eV.", "As the Fermi level rises through the gap, the defect's charge goes from +1 to 0. (+1/0) is shallow: no deeper state of its electron was found, and a hydrogen-like model with a calculated band mass of 0.08 free-electron masses binds it by under 0.01 eV. No negative state was found to be stable in the gap (though the crossing (+1/−1) lies only 0.11 eV inside the conduction band).", "Counting from the valence-band top, the study from r²SCAN+rVV10's energies, in the same gap, has (+1/−1) at 0.92 eV.", "At a charge of +1, it has 2 Zn at 2.00 Å, where Se had 2 Zn at 2.44 Å and 2 Hg at 2.66 Å (of which 2 Hg are now 3.56 to 3.61 Å away), and lies 0.6 Å off the site.", "Another form of this crystal is 3 meV per atom lower, so this one may be unstable to a distortion that this supercell can't hold."]}, "run_times": {"this_property": ["Our DFT code, r²SCAN single point, 2 runs (16 atoms): 31 s (36 k-points) and 46 s (96 k-points) on 4 vCPUs (AMD EPYC).", "Our DFT code, r²SCAN single point with band energies (16 atoms, 72 k-points, bands at 93 k-points): 37 s on 16 vCPUs (AMD EPYC).", "Our DFT code, r²SCAN single point with band energies, 2 runs (16 atoms, bands at 4 k-points): 30 s (54 k-points) and 61 s (72 k-points) on 4 vCPUs (AMD EPYC).", "Our DFT code, HSE06 single point (16 atoms, 54 k-points): 2.6 min on 32 vCPUs (AMD EPYC).", "Our DFT code, r²SCAN DFPT Γ-point phonons, permittivity and Born charges with their ground state (16 atoms, 96 k-points, further k-points of its own for the field's response): 5.2 min on 16 vCPUs (AMD EPYC).", "pydefect, finite-size charge corrections, 14 runs: 2 to 3 s each on 4 vCPUs (AMD EPYC), summing to 29 s.", "Its runs, timed or not, include those on the perfect crystal, and the semilocal search for the defect's structures."]}}